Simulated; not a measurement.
{"material": "amorphous SiO₂/largely crystalline HfO₂ with an oxide layer of 75% Ga and 25% Eu", "family": "dipole layers between amorphous silica and largely crystalline hafnia", "design": {"dopant": "Eu", "codopant": "Ga", "share": 75}, "added_cations_1e14_per_cm2": {"Eu": 1.81, "Ga": 5.44}, "method": "Learned potentials made this structure. NEP89 quenched the two films, and PET-MAD relaxed them, and then, with every mass set to 25 u, melted the middle of the stack at 5000 K, held it at 3200 K for 4.5 ps, cooled it to 1400 K in 9 ps and then to 100 K, and relaxed it. r²SCAN in VASP at 420 eV (PAW, Γ point, dipole correction) then relaxed it for up to 12 steps, towards 0.12 eV/Å. Atoms tagged 0 stayed where the potentials put them, and those tagged 2 moved as one body. A threshold shift is the vacuum step of a blank, which is the same stack with a layer of HfO₂, less this stack's. The learned potential is poor for open 4f shells, so it melted Y in place of Eu, and only the DFT relaxation tells the two apart. There Eu is trivalent, with its 4f electrons held in the core, so their levels are left out of the gap. Our DFT code has no PAW file of Eu, Gd or Yb with 4f in the core, so VASP calculated these cells. The undoped ones are our DFT code's.", "check_against_measurements": "This method missed its check: for six elements, differences between mean shifts were 0.32 V off, where 0.25 was allowed and predicting no change gives 0.44. That supports a large change's direction, and not its size. The other quantities are unchecked. No measured shift was compared for Eu. No measured shift was compared for Ga.", "limits": "There is no silicon channel, gate metal or fixed charge, and the layer was put at the interface by hand. The potentials have no explicit long-range electrostatics. PET-MAD's energies favour large dipoles more than r²SCAN's do, so it probably exaggerates differences between layers. The slab's free faces can set its gap. The melt's height is fixed by an assumed volume for each oxide, which the added thickness mostly repeats.", "note": "This is one small glass. Its step scatters from glass to glass by 0.6 to 1.2 V, depending on the layer, so only the mean of many is a prediction. A state's shares are of its weight inside VASP's PAW spheres, and another division would give other shares.", "zero_of_the_shifts": "The blank only adds HfO₂ to HfO₂, which should shift nothing, yet its vacuum step lies 0.26 ± 0.05 V from that of the stack with no layer, for an unknown cause. So the zero of these shifts is unsure by about that much, and those from the blank were mostly more negative than the measured ones. This layer's mean shift is negative from the blank and positive from the stack with no layer, so the calculation doesn't show which way it moves a threshold.", "threshold_shift_of_all_cells_V": {"mean": -0.096, "standard_error": 0.076, "cells": 128, "mean_from_the_stack_with_no_layer": 0.169}, "r2SCAN": {"vacuum_step_hafnia_less_silica_eV": -2.212, "slab_gap_eV": 3.685, "highest_filled_state_shares": {"O": 0.95, "Si": 0.01, "Hf": 0.01, "Eu": 0.0, "Ga": 0.02}, "lowest_empty_state_shares": {"O": 0.13, "Si": 0.0, "Hf": 0.84, "Eu": 0.0, "Ga": 0.03}, "threshold_shift_V": 0.719, "largest_force_left_eV_per_angstrom": 0.344, "dopants": {"Eu": {"effective_coordination_number": 6.07, "oxygen_bond_angstrom": 2.345, "share_of_its_oxygens_on_Si": 0.31, "share_of_its_oxygens_on_Hf": 0.69}, "Ga": {"effective_coordination_number": 3.86, "oxygen_bond_angstrom": 1.866, "share_of_its_oxygens_on_Si": 0.57, "share_of_its_oxygens_on_Hf": 0.43}}, "Si_O_Si_bridges": 40, "oxygens_on_one_Si": 16, "O_O_bonds": 0}, "HSE06_on_that_structure": {"slab_gap_eV": 4.766}, "structure_from_the_learned_potentials": {"cell_angstrom": [10.5, 10.5, 29.0], "elements": "O Si Si O O Si Si O O Si O O Si O O O O O Si O O O O O O O O O Si O O Si O O O Si Si O O O Si O O O Si O O Si O O Si Si Si O Si O O O O Si O O Si Si Si O Si Si O O O O Hf Hf O Hf Hf O O O Hf Hf O O O O O O O O O O Hf O O O Hf Hf Hf O O O O O O Hf O Hf O O O O O O O O O Hf Hf Hf O O O Hf O O O Hf O O Hf Hf Hf O O Hf O O Hf O O Hf O Hf O O Eu O O O Ga O O Ga Ga O O O O Eu Ga Ga Ga O", "tags": "10001011111010010011000010101010111011110000100001011100011010100010011012111211221212221212222112122111222112121122222121111112121121222211112211111111111111111111", "positions_angstrom": [[10.332, 0.092, 10.084], [2.773, 7.508, 6.244], [5.548, 6.995, 7.048], [3.584, 1.217, 7.989], [2.557, 2.994, 9.936], [3.217, 6.475, 8.755], [6.17, 3.427, 9.605], [0.629, 9.447, 12.173], [6.611, 7.858, 10.455], [1.991, 3.941, 11.145], [7.63, 2.59, 9.47], [2.497, 7.604, 7.844], [1.231, 8.853, 13.526], [8.548, 8.969, 6.086], [0.393, 4.509, 6.823], [9.043, 7.959, 13.903], [6.854, 7.806, 7.56], [10.115, 5.268, 9.186], [3.609, 1.743, 9.639], [4.241, 6.153, 13.277], [9.142, 8.653, 8.657], [6.147, 5.694, 6.287], [2.276, 0.732, 5.857], [8.913, 0.657, 7.624], [6.234, 4.789, 10.484], [10.33, 0.14, 5.479], [1.017, 7.25, 13.504], [8.212, 4.478, 7.53], [9.896, 10.308, 11.643], [4.796, 1.503, 5.707], [9.828, 1.15, 12.55], [2.027, 4.667, 6.777], [3.602, 6.645, 10.34], [4.844, 0.725, 13.677], [6.122, 9.715, 12.148], [0.05, 9.358, 9.077], [3.533, 4.758, 13.726], [1.893, 1.217, 13.364], [8.589, 9.395, 11.627], [1.452, 5.428, 10.799], [6.69, 4.342, 6.987], [7.545, 0.778, 5.363], [4.416, 7.71, 6.092], [2.776, 3.269, 6.367], [7.123, 9.321, 10.921], [5.593, 3.934, 8.13], [2.401, 5.958, 5.809], [9.656, 5.201, 7.638], [9.346, 6.672, 7.028], [7.36, 10.173, 14.581], [8.824, 0.057, 6.091], [0.574, 2.121, 12.998], [0.196, 6.359, 10.322], [0.632, 7.881, 9.775], [1.202, 10.078, 6.184], [2.55, 5.073, 8.265], [4.798, 6.534, 8.409], [9.738, 6.576, 11.622], [3.083, 4.022, 12.345], [6.364, 1.635, 6.12], [5.072, 2.333, 10.055], [6.475, 1.238, 7.702], [5.996, 10.066, 13.738], [3.366, 1.736, 6.474], [7.773, 1.135, 8.686], [0.888, 9.844, 7.775], [9.926, 6.777, 13.246], [8.456, 7.984, 7.352], [6.737, 3.186, 5.875], [0.718, 3.168, 11.8], [7.306, 10.463, 9.747], [1.851, 8.677, 5.591], [8.043, 1.734, 16.737], [4.592, 2.064, 23.211], [8.683, 3.532, 17.327], [8.158, 0.326, 19.41], [4.631, 2.59, 16.147], [2.841, 0.916, 23.635], [5.288, 8.776, 14.546], [1.312, 10.077, 17.845], [2.839, 9.982, 22.108], [6.344, 9.98, 22.106], [10.066, 4.527, 19.887], [4.592, 3.317, 21.629], [9.354, 7.776, 16.724], [6.344, 8.608, 23.576], [9.842, 8.607, 23.587], [8.103, 8.569, 21.625], [6.415, 2.056, 15.793], [2.84, 6.169, 23.636], [6.395, 9.924, 20.028], [4.592, 0.593, 21.82], [9.839, 4.727, 22.112], [8.091, 5.845, 21.816], [6.343, 0.916, 23.634], [3.304, 1.089, 16.168], [8.28, 3.635, 19.273], [4.591, 7.315, 23.208], [0.944, 8.8, 19.352], [1.084, 8.569, 21.625], [8.094, 3.319, 21.628], [6.331, 7.245, 19.88], [6.199, 4.354, 19.88], [8.124, 10.275, 17.556], [1.091, 0.596, 21.819], [2.838, 4.728, 22.114], [4.59, 5.842, 21.822], [0.989, 2.937, 19.511], [4.522, 9.615, 17.774], [6.343, 3.357, 23.582], [4.593, 4.445, 17.56], [8.094, 0.596, 21.816], [2.689, 4.44, 19.818], [3.454, 7.512, 15.858], [1.09, 3.318, 21.632], [2.837, 8.608, 23.576], [6.341, 6.167, 23.635], [8.094, 2.063, 23.21], [6.341, 4.729, 22.111], [5.943, 5.946, 18.268], [4.593, 8.568, 21.625], [0.59, 9.516, 14.858], [2.9, 9.544, 19.91], [9.01, 9.274, 15.438], [4.47, 3.784, 14.591], [9.867, 9.917, 20.047], [7.225, 1.96, 18.761], [8.093, 7.315, 23.207], [9.655, 1.998, 19.549], [9.837, 3.355, 23.586], [3.012, 0.649, 18.243], [4.796, 8.616, 19.527], [1.088, 7.316, 23.209], [0.598, 5.08, 16.776], [9.838, 6.163, 23.637], [9.842, 9.977, 22.11], [9.841, 0.912, 23.637], [1.089, 5.844, 21.821], [4.324, 3.335, 19.515], [8.032, 5.745, 18.677], [2.851, 9.12, 13.332], [9.908, 6.328, 17.84], [2.841, 3.358, 23.587], [1.091, 2.062, 23.214], [9.488, 0.816, 15.736], [6.254, 7.29, 16.904], [1.132, 1.035, 15.785], [4.633, 1.948, 18.163], [9.794, 7.408, 19.633], [2.775, 1.843, 19.918], [8.108, 7.195, 20.155], [3.304, 0.585, 10.745], [1.541, 2.274, 17.714], [0.526, 4.599, 14.988], [4.973, 8.466, 16.395], [2.32, 5.052, 14.811], [1.287, 7.158, 18.253], [0.372, 2.819, 14.473], [4.171, 6.912, 18.666], [2.705, 5.912, 17.137], [3.83, 7.696, 14.044], [3.401, 0.453, 12.574], [5.464, 6.452, 10.386], [9.75, 5.38, 14.011]]}, "structure_after_r2SCAN": {"cell_angstrom": [10.5, 10.5, 29.0], "elements": "O Si Si O O Si Si O O Si O O Si O O O O O Si O O O O O O O O O Si O O Si O O O Si Si O O O Si O O O Si O O Si O O Si Si Si O Si O O O O Si O O Si Si Si O Si Si O O O O Hf Hf O Hf Hf O O O Hf Hf O O O O O O O O O O Hf O O O Hf Hf Hf O O O O O O Hf O Hf O O O O O O O O O Hf Hf Hf O O O Hf O O O Hf O O Hf Hf Hf O O Hf O O Hf O O Hf O Hf O O Eu O O O Ga O O Ga Ga O O O O Eu Ga Ga Ga O", "tags": "10001011111010010011000010101010111011110000100001011100011010100010011012111211221212221212222112122111222112121122222121111112121121222211112211111111111111111111", "positions_angstrom": [[10.344, 0.113, 10.054], [2.773, 7.508, 6.244], [5.548, 6.995, 7.048], [3.584, 1.217, 7.989], [2.475, 2.896, 9.76], [3.217, 6.475, 8.755], [6.152, 3.426, 9.612], [0.72, 9.468, 12.105], [6.48, 7.89, 10.606], [1.995, 3.874, 10.968], [7.611, 2.579, 9.485], [2.497, 7.604, 7.844], [1.349, 8.762, 13.386], [8.548, 8.969, 6.086], [0.393, 4.509, 6.823], [9.021, 7.921, 13.807], [6.854, 7.806, 7.56], [10.115, 5.268, 9.186], [3.612, 1.709, 9.591], [4.492, 6.037, 12.832], [9.142, 8.653, 8.657], [6.147, 5.694, 6.287], [2.276, 0.732, 5.857], [8.913, 0.657, 7.624], [6.185, 4.763, 10.528], [10.33, 0.14, 5.479], [0.994, 7.201, 13.282], [8.212, 4.478, 7.53], [9.934, 10.264, 11.596], [4.796, 1.503, 5.707], [9.865, 1.099, 12.5], [2.027, 4.667, 6.777], [3.534, 6.691, 10.338], [4.934, 0.765, 13.717], [6.279, 10.019, 12.086], [0.05, 9.358, 9.077], [3.639, 4.702, 13.349], [1.994, 1.162, 13.284], [8.651, 9.316, 11.558], [1.44, 5.384, 10.783], [6.69, 4.342, 6.987], [7.545, 0.778, 5.363], [4.416, 7.71, 6.092], [2.776, 3.269, 6.367], [7.158, 9.326, 10.892], [5.593, 3.934, 8.13], [2.401, 5.958, 5.809], [9.656, 5.201, 7.638], [9.346, 6.672, 7.028], [7.392, 10.237, 14.712], [8.824, 0.057, 6.091], [0.644, 2.032, 12.898], [0.202, 6.349, 10.291], [0.636, 7.879, 9.775], [1.202, 10.078, 6.184], [2.55, 5.073, 8.265], [4.798, 6.534, 8.409], [9.667, 6.53, 11.527], [3.257, 3.898, 12.003], [6.364, 1.635, 6.12], [5.042, 2.338, 10.049], [6.475, 1.238, 7.702], [6.145, 10.112, 13.692], [3.366, 1.736, 6.474], [7.773, 1.135, 8.686], [0.888, 9.844, 7.775], [9.893, 6.74, 13.13], [8.456, 7.984, 7.352], [6.737, 3.186, 5.875], [0.785, 3.096, 11.719], [7.339, 10.427, 9.701], [1.851, 8.677, 5.591], [8.012, 1.345, 16.317], [5.171, 1.598, 22.749], [8.894, 3.06, 16.834], [8.694, -0.065, 18.992], [4.815, 2.175, 15.557], [3.42, 0.449, 23.173], [5.534, 8.643, 14.195], [1.76, 9.974, 17.652], [3.418, 9.515, 21.646], [6.923, 9.513, 21.644], [10.631, 4.064, 19.467], [5.171, 2.85, 21.168], [9.889, 7.645, 16.539], [6.923, 8.141, 23.114], [10.421, 8.14, 23.126], [8.682, 8.102, 21.163], [6.662, 2.214, 15.234], [3.419, 5.702, 23.175], [6.965, 9.462, 19.6], [5.171, 0.126, 21.358], [10.418, 4.26, 21.65], [8.67, 5.378, 21.355], [6.922, 0.448, 23.172], [3.539, 0.554, 15.828], [8.85, 3.209, 18.769], [5.17, 6.848, 22.746], [1.504, 8.442, 18.967], [1.663, 8.102, 21.163], [8.673, 2.852, 21.166], [6.907, 6.78, 19.413], [6.77, 3.937, 19.416], [8.392, 9.838, 17.183], [1.67, 0.129, 21.357], [3.417, 4.261, 21.653], [5.169, 5.375, 21.36], [1.599, 2.544, 19.062], [5.15, 9.162, 17.375], [6.922, 2.89, 23.12], [5.115, 4.036, 17.206], [8.673, 0.129, 21.354], [3.315, 4.004, 19.466], [3.953, 7.099, 15.502], [1.67, 2.851, 21.17], [3.416, 8.141, 23.114], [6.92, 5.7, 23.173], [8.673, 1.596, 22.748], [6.92, 4.262, 21.65], [6.512, 5.478, 17.801], [5.172, 8.1, 21.163], [0.805, 9.366, 14.775], [3.489, 9.05, 19.462], [9.266, 9.11, 15.361], [4.38, 3.748, 14.424], [10.375, 9.49, 19.609], [7.663, 1.547, 18.479], [8.672, 6.848, 22.746], [10.25, 1.576, 18.902], [10.416, 2.888, 23.124], [3.698, 0.104, 17.78], [5.394, 8.126, 19.113], [1.667, 6.849, 22.747], [0.954, 4.778, 16.445], [10.417, 5.696, 23.175], [10.421, 9.51, 21.648], [10.42, 0.445, 23.175], [1.668, 5.377, 21.359], [4.906, 2.873, 18.997], [8.634, 5.347, 18.228], [2.984, 8.993, 13.149], [10.454, 6.099, 17.481], [3.42, 2.891, 23.125], [1.67, 1.595, 22.752], [9.664, 0.636, 15.501], [6.837, 6.8, 16.395], [1.313, 1.019, 15.74], [5.17, 1.523, 17.527], [10.422, 6.964, 19.345], [3.372, 1.387, 19.375], [8.684, 6.724, 19.733], [3.357, 0.534, 10.704], [2.275, 2.513, 17.212], [0.654, 4.539, 14.635], [5.53, 7.978, 15.994], [2.369, 5.16, 14.249], [1.872, 6.871, 17.82], [0.449, 2.748, 14.338], [4.774, 6.482, 18.177], [3.185, 5.378, 16.719], [4.056, 7.566, 13.716], [3.49, 0.377, 12.513], [5.365, 6.41, 10.612], [9.742, 5.363, 13.932]]}, "run_times": ["melt and quench of 2 cells with the learned potential PET-MAD, 64 runs (164 atoms): 3,142 to 5,667 s each on 4 vCPUs (AMD EPYC).", "r²SCAN relaxation in VASP, 128 runs (164 atoms): 1,102 to 7,473 s each on 16 vCPUs (AMD EPYC, Intel Xeon).", "HSE06 single point in VASP, 4 runs (164 atoms): 1,458 to 1,995 s each on 16 vCPUs (AMD EPYC, Intel Xeon)."]}